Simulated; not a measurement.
{"formula": "TbBi2O4I", "space_group": "P4/mmm", "property": "lattice thermal conductivity", "of": {"temperature_K": 600}, "method": {"name": "the phonons' Boltzmann equation with three-phonon, four-phonon and isotope scattering, and wave-like tunnelling between branches, on forces from r²SCAN", "program": "Our DFT code, phono3py 4.13 and FourPhonon 1.3, with our own scripts for the force constants", "known_error": "In our test of r²SCAN near 300 K on 7 crystals with such strongly damped phonons, it was typically a factor of 1.4 from the measured value, and mostly too low."}, "notes": ["The conductivity is a mean over directions, for the perfect lattice as it is at 0 K, whether or not that survives to this temperature.", "The force constants were fitted to the forces in 90 randomly displaced supercells, with Born charges found by perturbation theory in our DFT code with r²SCAN.", "The strongest bonds set the cubic forces' share, which says little of a loosely held atom.", "The carriers' medians are weighted by the heat that each mode carries, and that of the free path needn't be the product of the other two. These medians follow whichever modes still carry the heat, so more scattering can raise them.", "The carriers' speed along a direction is only its part that way, and the figures that name no direction are of the mean.", "Branches are counted from the lowest at each wavevector.", "The phonons' mesh has 1,125 wavevectors, and a listed mode's share of the heat is that of all its equivalent wavevectors together. The modes nearest Γ also stand for the longer waves that the mesh misses, so their shares, and those of the lowest frequencies, depend on the mesh. The four-phonon rates are sampled at random, so the lifetime and share of a mode that is scattered mostly that way can be far off.", "Tunnelling between branches is in the conductivity, and is left out of the shares of the heat and of the medians.", "The 4f levels of Tb, which scatter phonons and hold heat in a real crystal, are left out.", "Wavevectors q are in the reciprocal axes of the conventional cell.", "The vibrations are calculated without spin–orbit coupling, which can shift them with such heavy atoms.", "Our tests of these vibrations against measurement had no crystal with a partly filled 4f shell in the core.", "The remaining notes are on the crystal's structure and ground state.", "Tb is calculated as trivalent, with its 4f electrons held in the core, so their moment and levels are left out. Its PAW file is pslibrary's, regenerated with an added f projector that was set by agreement with VASP.", "Tb's filled 4f level can really lie above the anions' bands, and narrow the gap greatly.", "The gap in r²SCAN is typically 20 to 30% too narrow, by our tests.", "With spin–orbit coupling a gap in r²SCAN is usually too narrow, so it needn't be nearer the real one than the gap without.", "The ground state's values with spin–orbit coupling are our DFT code's without it, plus the changes that VASP finds in r²SCAN, since our DFT code can't add it with our PAW files that hold 4f electrons in the core."], "caution": "Some of these results are doubtful; see the notes after them.", "structure": {"cell": {"a": 3.918, "c": 9.684}, "sites": [["Tb", "1a", 0, 0, 0], ["Bi", "2h", 0.5, 0.5, 0.2549], ["O", "4i", 0, 0.5, 0.1426], ["I", "1b", 0, 0, 0.5]], "relaxed_in": "r²SCAN", "starting_structure": "a measured one from the Crystallography Open Database"}, "values": {"conductivity_W_per_m_K": 2.7, "conductivity_by_axis_W_per_m_K": {"a": 3.7, "b": 3.7, "c": 0.73}, "isotopically_pure_conductivity_W_per_m_K": 2.7, "conductivity_in_100_nm_grains_W_per_m_K": 2.3, "conductivity_by_axis_within_one_100_nm_grain_W_per_m_K": {"a": 3.2, "b": 3.2, "c": 0.56}, "frequency_below_which_heat_is_carried_in_100_nm_grains_cm-1": {"50%": 71, "90%": 317}, "percent_of_heat_by_the_lowest_three_branches_in_100_nm_grains": 49, "lattice_thermal_diffusivity_mm2_per_s": 1.3, "isochoric_heat_capacity_MJ_per_m3_K": 2.14, "heat_carriers": {"median_free_path_nm": 7.1, "median_speed_km_per_s": 2.0, "median_lifetime_ps": 4.4, "percent_of_heat_capacity_that_carries_half_the_heat": 3.7}, "heat_carriers_along_the_best_direction": {"median_speed_km_per_s": 1.7, "median_lifetime_ps": 4.2, "percent_of_heat_capacity_that_carries_half_the_heat": 2.7}, "heat_carriers_along_the_worst_direction": {"median_speed_km_per_s": 1.5, "median_lifetime_ps": 19, "percent_of_heat_capacity_that_carries_half_the_heat": 0.09}, "frequency_below_which_heat_is_carried_cm-1": {"50%": 62, "90%": 303}, "percent_of_heat_by_frequency_cm-1": {"0 to 50": 42, "50 to 100": 35, "100 to 150": 7, "150 to 200": 1, "200 to 250": 1, "250 to 300": 4, "300 to 350": 5, "350 to 400": 2, "over 400": 3}, "percent_of_heat_by_branch": {"1": 14, "2": 22, "3": 20, "4": 6, "5": 5, "6": 5, "7 to 24": 29}, "modes_that_carry_the_most_heat": [{"branch": 2, "at": "q = (1/15, 0, 0)", "equivalent_wavevectors": 4, "frequency_cm-1": 17, "speed_km_per_s": 2.9, "lifetime_ps": 64, "percent_of_heat": 3.6}, {"branch": 3, "at": "q = (1/15, 0, 0)", "equivalent_wavevectors": 4, "frequency_cm-1": 25, "speed_km_per_s": 4.3, "lifetime_ps": 27, "percent_of_heat": 3.4}, {"branch": 1, "at": "q = (1/15, 0, 1/5)", "equivalent_wavevectors": 8, "frequency_cm-1": 19, "speed_km_per_s": 2.0, "lifetime_ps": 44, "percent_of_heat": 2.4}, {"branch": 2, "at": "q = (1/15, 1/15, 0)", "equivalent_wavevectors": 4, "frequency_cm-1": 18, "speed_km_per_s": 2.2, "lifetime_ps": 57, "percent_of_heat": 1.7}, {"branch": 3, "at": "q = (1/15, 1/15, 1/5)", "equivalent_wavevectors": 8, "frequency_cm-1": 40, "speed_km_per_s": 3.8, "lifetime_ps": 9.6, "percent_of_heat": 1.7}, {"branch": 2, "at": "q = (1/15, 0, 1/5)", "equivalent_wavevectors": 8, "frequency_cm-1": 21, "speed_km_per_s": 2.5, "lifetime_ps": 18, "percent_of_heat": 1.6}, {"branch": 3, "at": "q = (1/15, 0, 1/5)", "equivalent_wavevectors": 8, "frequency_cm-1": 30, "speed_km_per_s": 3.4, "lifetime_ps": 9.8, "percent_of_heat": 1.5}, {"branch": 3, "at": "q = (1/15, 1/15, 0)", "equivalent_wavevectors": 4, "frequency_cm-1": 37, "speed_km_per_s": 4.2, "lifetime_ps": 13, "percent_of_heat": 1.4}], "heat_capacity_weighted_anharmonic_linewidth_percent_of_frequency": 6.7, "cubic_forces_at_classical_thermal_displacements_percent_of_harmonic": 22, "four_phonon_percent_of_heat_carrying_phonons_scattering": 19, "tunnelling_percent_of_conductivity": 11}, "ground_state": {"method": "r²SCAN", "program": "our DFT code", "energy_above_hull_meV_per_atom": 0, "magnetic_order_without_4f_moments": "none"}, "notes_on_the_results": {"notes": ["The conductivity would be 33% higher without four-phonon scattering, and 1% lower in the relaxation-time approximation.", "Our own correction for the longest sound waves, which phono3py's mesh samples poorly, gives 7% of the conductivity.", "The grains' walls are taken to scatter every phonon. The conductivity in grains includes 0.30 W/(m K) of tunnelling, which was calculated again with the walls' scattering added to the modes' widths. The values by axis within one grain include tunnelling.", "Tunnelling isn't calculated again for the mean values without four-phonon scattering and with one isotope of each element, but is held at 0.30 W/(m K).", "By the fitted force constants, the lowest optical mode at Γ is 56 cm⁻¹, moving the atoms mostly perpendicular to c, with 83% of its kinetic energy on I and 14% on Bi; and the lowest mode of the waves that double the cell, at Z, is 23 cm⁻¹, moving the atoms mostly perpendicular to c, with 68% of its kinetic energy on Bi and 24% on Tb. Under 40 cm⁻¹ the fit can be off by tens of cm⁻¹, and can hide a weak instability. A mode can be low because its atoms are heavy, so these shares needn't show which atom is held most loosely.", "At 600 K its phonons are strongly damped. Heat then also shifts their frequencies, which is left out, and can change the value by a third or more.", "A separate calculation of its harmonic spectrum, by frozen waves, found no imaginary mode at its own wavevectors.", "The remaining notes are on the crystal's structure and ground state.", "The ground state's band edges weren't searched for again with spin–orbit coupling, so its gap with that may be too wide."]}, "run_times": {"this_property": ["Drawing of randomly displaced supercells: 1 s on 4 vCPUs (AMD EPYC).", "Our DFT code, r²SCAN single point, 60 runs: from 15 s (24 atoms, 12 k-points) to 36 s (40 atoms, 2×2×2 k-mesh) on 4 vCPUs (AMD EPYC), summing to 26 min.", "Our DFT code, r²SCAN single point, 34 runs: from 10 s (40 atoms, 10 k-points) to 21 s (40 atoms, 20 k-points) on 16 vCPUs (AMD EPYC), summing to 7.8 min.", "Our DFT code, r²SCAN DFPT permittivity and Born charges with their ground state (8 atoms, 100 k-points, 400-point k-mesh for the field's response in a reduced basis, 864-point k-mesh for the sum of the electric susceptibility): 2.1 min on 4 vCPUs (AMD EPYC).", "phono3py and FourPhonon, phonon Boltzmann transport with three-phonon scattering and randomly sampled four-phonon processes, after a fit of force constants to given forces (8 atoms, 1,125 three-phonon q-points): 1.8 min on 16 vCPUs (Intel Xeon).", "Together these used 4.5 vCPU-hours."]}}